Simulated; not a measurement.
{"formula": "FeCoP", "space_group": "P4/nmm", "property": "band gap", "method": {"name": "HSE06, without phonons or spin–orbit coupling", "program": "dft", "known_error": "In our tests HSE06 closed several narrow gaps, of up to 0.3 eV, and an optical one of 0.75 eV. A zero can also be false where the real crystal has a lower symmetry."}, "notes": ["The run keeps the crystal's symmetry, so it could miss a gap that needs orbitals or charges to order.", "The remaining notes are on the crystal's structure and ground state.", "r²SCAN puts the magnetic metals Cr, Fe and Co too low in energy beside many of their compounds, so one that has been made can seem unstable, most of all where that element is among its competing phases.", "r²SCAN can give a metal moments that are too large, or that the real one lacks, and can choose the wrong order."], "caution": "The crystal's structure or ground state is in some doubt; see the notes after the results.", "structure": {"origin_choice": 2, "cell": {"a": 3.475, "c": 5.567}, "sites": [["Fe", "2c", 0.25, 0.25, 0.3596], ["Co", "2a", 0.75, 0.25, 0], ["P", "2c", 0.25, 0.25, 0.7558]], "relaxed_in": "r²SCAN", "starting_structure": "a calculated one from the Alexandria database"}, "values": {"band_gap_eV": 0.0}, "ground_state": {"method": "r²SCAN", "program": "dft", "energy_above_hull_meV_per_atom": 48, "band_gap_eV": 0.0, "magnetic_order": "antiferromagnetic"}, "notes_on_the_results": {"notes": ["The remaining notes are on the crystal's structure and ground state.", "The crystal lies 48 meV per atom above another structure of this formula, one from the Materials Project in space group Pnma."]}, "run_times": {"this_property": ["HSE06 single point with band energies (12 atoms, 128 k-points, bands at 5 k-points, spin-polarised): 47 s on 16 vCPUs (Intel Xeon).", "HSE06 single point (12 atoms, 128 k-points, spin-polarised): 38 s on 16 vCPUs (Intel Xeon).", "Together these used 23 vCPU-minutes."]}}